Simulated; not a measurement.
{"formula": "Cs2I4O11", "space_group": "P2_1/c", "property": "point defect", "of": {"defect": "interstitial H"}, "method": {"name": "r²SCAN supercell at one k-point, searched from several starting structures in PBEsol, corrected for its size, and set against HSE06's band edges", "program": "VASP 6.6.1, with our DFT code for the band edges and the permittivity, and pydefect 0.10.1 for the correction"}, "notes": ["Charges from +1 to −1 were calculated, in a supercell of 136 atoms whose images lie 14.8 Å apart. There, at one mean-value k-point, away from Γ, VASP relaxed eleven defect structures with PBEsol, and then, with r²SCAN, the best at each charge that the defect held. A relaxation stops, often at its first step in the second functional, once it is predicted to gain under 4 meV more in the first or 8 meV in the second, and that gain is counted. One that runs out of steps may have up to 50 meV left. The size correction (after Kumagai and Oba) uses a static permittivity of 9 to 34 by axis.", "Only its likeliest places were calculated, so a lower one may have been missed. Only the nearest neighbours are listed, so longer bonds may be left out. HSE06 often makes so wide a gap too narrow, by a few tenths of an eV or, in the widest, by over 2 eV, so levels may lie further from one edge or both than is given, and one just inside the true gap may be missed. The edges' error also passes into the formation energies of charged states, and of those with a shallow or localised carrier.", "The remaining notes are on the crystal's structure and ground state.", "The gap in r²SCAN is typically 20 to 30% too narrow, by our tests."], "values": {"host_band_gap_eV": 4.33, "stable_charges": [1, -1], "transition_levels": [{"charges": "+1/-1", "above_valence_band_eV": 2.73, "below_conduction_band_eV": 1.6}], "formation_energy_with_fermi_level_at_valence_band_top_eV": {"+1": -1.04, "0": 1.98, "-1": 4.42}, "formation_energy_with_fermi_level_in_mid_gap_eV": 1.12, "growth_for_these_energies": {"chemical_potentials_from_elements_at_0_K_eV": {"H": -1.57}, "in_equilibrium_with": ["solid CsIO₃ from the Materials Project", "solid H₂O from the Materials Project"]}, "capture_of_a_carrier": {"charge_before": -1, "captures": "hole", "zero_phonon_line_eV": 2.43, "relaxation_energy_eV": 1.22, "mean_phonon_energy_meV": null, "huang_rhys_factor": null, "classical_barrier_to_nonradiative_capture_eV": null, "emission_peak_if_radiative_eV": 1.22, "emission_width_at_300_K_eV": 0.64}}, "structure": {"cell": {"a": 12.818, "b": 7.474, "c": 16.241, "beta": 121.85}, "sites": [["Cs", "4e", 0.1247, 0.2459, 0.0606], ["Cs", "4e", 0.37, 0.2474, 0.4288], ["I", "4e", 0.009, 0.5166, 0.2343], ["I", "4e", 0.2324, 0.7207, 0.731], ["I", "4e", 0.27, 0.7232, 0.4953], ["I", "4e", 0.4929, 0.037, 0.738], ["O", "4e", 0.0613, 0.7455, 0.7202], ["O", "4e", 0.0776, 0.5317, 0.8936], ["O", "4e", 0.1074, 0.1147, 0.2501], ["O", "4e", 0.1583, 0.6781, 0.6033], ["O", "4e", 0.1635, 0.548, 0.4208], ["O", "4e", 0.2371, 0.5387, 0.2347], ["O", "4e", 0.3286, 0.7066, 0.9201], ["O", "4e", 0.3867, 0.1142, 0.2433], ["O", "4e", 0.3975, 0.0349, 0.6078], ["O", "4e", 0.3979, 0.5791, 0.5774], ["O", "4e", 0.4109, 0.7452, 0.7521]], "relaxed_in": "r²SCAN", "starting_structure": "a measured one from the Crystallography Open Database"}, "ground_state": {"method": "r²SCAN", "program": "our DFT code", "energy_above_hull_meV_per_atom": 0, "magnetic_order": "none"}, "notes_on_the_results": {"notes": ["Aligned by the mean electrostatic potential, HSE06's valence-band top lies 0.59 eV below r²SCAN's, and its conduction-band bottom 0.26 eV above r²SCAN's, whose gap is 3.48 eV with the supercell's settings. These values leave out spin–orbit coupling, which narrows the ground state's gap by 0.07 eV. Unless it is said below, a deep level stays put while those edges move, so its depth changes by that edge's shift.", "The level (+1/−1) takes more than one electron at once (negative U), and there the charge 0 lies 0.30 eV higher.", "At a charge of +1, it has 1 O at 0.99 Å, and one O atom has moved 1.1 Å towards it. At a charge of −1, it has 1 O at 0.98 Å, and 2 O atoms have moved 1.0 to 1.1 Å off their sites.", "By these energies the crystal can't form from I₂ and O₂ at 1000 K and 1 bar (−1.06 eV for I and −1.10 eV for O), so the growth that needs the least of those gases is taken, whether or not it is the best. From H₂ gas at 1000 K and 1 bar, whatever else that would form, H⁺ costs −1.90 eV with the Fermi level at the valence-band top.", "At a charge of −1 the defect can capture a hole from the valence-band top, which frees 2.43 eV. The atoms then rearrange, by 19.9 amu^½ Å in mass-weighted distance, and give 1.22 eV to phonons, so the emission peaks at 1.22 eV. Of that relaxation, 0.30 eV is the correction for the cell's size, mostly for the ions' polarisation beyond it. The motion and its forces are only those within the cell. An atom moves by 1.5 Å or more, so that distance is too long if a like site lies nearer. By the forces that set off that motion, the phonons' mean energy is 37 meV, and so the Huang–Rhys factor is 33. That makes the band 0.50 eV wide at half its height in the cold, and 0.64 eV at 300 K. The two states' parabolas cross 0.30 eV up, which is the classical barrier to capture without light. Any error in HSE06's gap passes into these energies. This capture is at the level (0/−1), 2.43 eV above the valence-band top and 1.90 eV below the conduction-band bottom. That isn't among the levels above, since the state at a charge of 0 misses being stable by 0.30 eV where it comes nearest. In that state, with one unpaired electron and 50% of the atoms' spin on one I, it has 1 O at 1.03 Å, and one O atom has moved 1.1 Å towards it. One pair of parabolas doesn't describe so long a move, so the phonons' energy, the Huang–Rhys factor and the barrier can't be trusted. The hole is taken from its band's edge, though by this method it first traps itself in this crystal, by 0.73 eV, which would lower the zero-phonon line by as much. In our tests in GaN, this method's emission peaks were 0.15 to 0.9 eV too low.", "H is bonded at −1 as it is at +1, so it isn't a hydride there, and the two electrons are on the host.", "Steam and hydrogen's other gaseous compounds are counted only as solids at 0 K, so in a crystal that hydrogen reduces easily the true formation energy is higher. With the Fermi level less than 1.04 eV above the valence-band top its energy is below zero, so it would form until it had pushed the Fermi level back."], "on_the_method": {"known_error": "This sort of defect wasn't checked systematically, but donors' levels deeper than 0.1 eV were 0.4 eV from measured ones on average, and anion vacancies' 0.6 eV; formation energies were 0.5 eV off for Schottky and Frenkel pairs, nearly all in halides, and a like calculation of neutral oxygen vacancies was 0.8 eV off."}}, "run_times": {"this_property": ["Our DFT code, r²SCAN single point (68 atoms, 12 k-points): 31 s on 16 vCPUs (Intel Xeon).", "Our DFT code, HSE06 single point with band energies (68 atoms, 4 k-points, bands at 2 k-points): 6.9 min on 32 vCPUs (Intel Xeon).", "Our DFT code, r²SCAN single point with band energies (68 atoms, 16 k-points, bands at 4 k-points): 35 s on 16 vCPUs (Intel Xeon).", "Our DFT code, r²SCAN DFPT Γ-point phonons, permittivity and Born charges with their ground state (68 atoms, 12 k-points, further k-points of its own for the field's response): 17 min on 16 vCPUs (Intel Xeon).", "pydefect, finite-size charge corrections, 12 runs: 2 to 4 s each on 4 vCPUs, summing to 32 s.", "Its runs, timed or not, include those on the perfect crystal, and any on an element, but not those behind its hull of competing phases."]}}